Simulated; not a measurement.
{"formula": "Ti5Co6Pd", "space_group": "Cmmm", "property": "electric field gradients and quadrupole couplings", "method": {"name": "r²SCAN", "program": "our DFT code", "known_error": "In our tests on 74 crystals, none a known magnet or with a U, 83 quadrupole couplings lay typically 10% from the measured ones, but small ones can be far off, and in four salts with nearly degenerate d orbitals Fe's Mössbauer splittings were mostly 1.6 to 3 times too large."}, "notes": ["The gradients are for atoms at rest. Vzz is the tensor's principal value of largest size. A coupling is the size of eQVzz/h, for the isotope's tabulated quadrupole moment Q (Stone, IAEA, INDC(NDS)-0833, 2021). A site's number counts its element's sites in the structure's order.", "The gradient at Pd is what is left of large parts that cancel. In our repeats of gradients over 0.3 × 10²¹ V/m² that passed our other checks, our DFT code's and VASP's sizes differed by over a quarter at 3 of 36 sites of Pd and 12 of 55 of Pt.", "The gradients are those of the magnetic state, whose order, uneven filling of the orbitals or slight distortion can give a site a gradient or an asymmetry that the structure's symmetry forbids. Where it makes a site's atoms differ, the largest is given. An NQR line leaves out the hyperfine field of that order, which would split it.", "The remaining notes are on the crystal's structure and ground state.", "r²SCAN puts the magnetic metals Cr, Fe and Co too low in energy beside many of their compounds, so one that has been made can seem unstable, most of all where that element is among its competing phases.", "r²SCAN can give a metal moments that are too large, or that the real one lacks, and can choose the wrong order."], "caution": "Some of these results are doubtful; see the notes after them.", "structure": {"cell": {"a": 4.222, "b": 12.654, "c": 5.893}, "sites": [["Ti", "2a", 0, 0, 0], ["Ti", "4i", 0, 0.3325, 0], ["Ti", "4j", 0, 0.3419, 0.5], ["Co", "4l", 0, 0.5, 0.2305], ["Co", "8n", 0, 0.1724, 0.2476], ["Pd", "2d", 0, 0, 0.5]], "relaxed_in": "r²SCAN", "starting_structure": "a calculated one from the Alexandria database"}, "values": {"sites": {"Ti1": {"Vzz_1e21_V_per_m2": -3.38, "asymmetry": 0.5, "isotope": "49Ti", "quadrupole_coupling_size_MHz": 20.2, "highest_NQR_line_MHz": 4.21}, "Ti2": {"Vzz_1e21_V_per_m2": -1.11, "asymmetry": 0.92, "isotope": "49Ti", "quadrupole_coupling_size_MHz": 6.65, "highest_NQR_line_MHz": 1.29}, "Ti3": {"Vzz_1e21_V_per_m2": 0.41, "asymmetry": 0.39, "isotope": "49Ti", "quadrupole_coupling_size_MHz": 2.48, "highest_NQR_line_MHz": 0.522}, "Co1": {"Vzz_1e21_V_per_m2": 4.65, "asymmetry": 0.21, "Vzz_axis": "along b", "isotope": "59Co", "quadrupole_coupling_size_MHz": 47.3, "highest_NQR_line_MHz": 10.1}, "Co2": {"Vzz_1e21_V_per_m2": -1.22, "asymmetry": 0.01, "Vzz_axis": "at 16° to its shortest bond (to Ti)", "isotope": "59Co", "quadrupole_coupling_size_MHz": 12.4, "highest_NQR_line_MHz": 2.66}, "Pd": {"Vzz_1e21_V_per_m2": 1.14, "asymmetry": 0.79, "isotope": "105Pd", "quadrupole_coupling_size_MHz": 18.1, "highest_NQR_line_MHz": 4.97}}}, "ground_state": {"method": "r²SCAN", "program": "our DFT code", "energy_above_hull_meV_per_atom": 54, "magnetic_order": "antiferromagnetic"}, "notes_on_the_results": {"notes": ["By Löwdin's projections, Co1's d orbitals hold 7.82 electrons, and dxy + dx²−y² − (dxz + dyz)/2 − dz² is +0.04, with z along the axis of Vzz; Co2's d orbitals hold 7.80 electrons, and dxy + dx²−y² − (dxz + dyz)/2 − dz² is −0.02, with z along the axis of Vzz. These counts move charge from anions to cations, so they compare only between sites with like neighbours, and to about 0.03 electron. A positive imbalance makes Vzz more positive, but uneven p orbitals, which aren't counted, often outweigh it.", "At Ti1, Ti2, Ti3 and Pd, a coarser mesh of k-points may change the gradient by up to a quarter, or by 0.04 × 10²¹ V/m² where it is small.", "Where the asymmetry is near 1, Vzz's sign and axis say little."]}, "run_times": {"this_property": ["Our DFT code, r²SCAN single point with electric field gradients, 2 runs (12 atoms, spin-polarised): 69 s (540 k-points) and 2.1 min (1,200 k-points) on 16 vCPUs (AMD EPYC).", "Our DFT code, r²SCAN single point (12 atoms, 576 k-points, spin-polarised): 99 s on 16 vCPUs (AMD EPYC).", "Together these used 79 vCPU-minutes."]}}